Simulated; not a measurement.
{"material": "amorphous Hf₄₉Al₂₄Si₁₅Sc₁₂ oxynitride with 28% N", "family": "amorphous high-κ oxides", "design": {"base": "Hf", "second": "Si", "second_percent": 15, "third": "Al", "third_percent": 24, "fourth": "Sc", "fourth_percent": 12, "nitrogen": 28}, "nominal_atomic_percent": {"Al": 9.24, "Hf": 18.87, "N": 17.22, "O": 44.27, "Sc": 4.62, "Si": 5.78}, "method": "One cell of this glass, which learned potentials quenched from the melt and DFT then relaxed. One cell's values scatter about the glass's. Springs kept the hot anions from pairing. So fast a quench leaves more disorder than a real glass has, and the composition may really crystallise or unmix. VASP then calculated the cells in r²SCAN+rVV10 at one k-point, without spin. A cell counts as relaxed if no force is over 0.15 eV/Å. A learned potential proposes how the ions follow a strain or a field, and directions in which it slides are pinned. That can leave one cell's modulus a fifth too high. The moduli are Voigt's averages, an upper bound. Neighbours are counted within 1.32 times the cation's usual distance to its three nearest anions, and their means are over the cations. The mean bond length averages each kind of bond's median. The formation energy is from the elements' crystals and molecules, whose runs had their own cutoff and k-meshes, with no correction. The electrons' responses are plain r²SCAN's. The spectrum is of independent electrons on a finer mesh, with the empty bands raised by HSE06's shift. Tauc's line is fitted where α is 30,000 to 200,000 per cm, and no gap is given where it ends well below the cells' lowest transitions. The index is at 633 nm, from ε∞ in a finite field, with that spectrum's dispersion.", "check_against_measurements": {"summary": "Against measurements on dense films and bulk glasses of oxides and oxynitrides, this method's mean error, and its root-mean-square error in a change, were: density 1% low and 5% (45 cases); Young's modulus 18% low and 21% (29 cases); index 1% high and 3% (34 cases); dielectric constant κ 3% low and 37% (76 cases); Tauc gap 13% low and 23% (31 cases, and 1 with no value). Over amorphous materials of all sorts, they were 1% high and 2% for 50 bond lengths, and 1% high and 13% for 53 coordination numbers. No formation energy or thermal conductivity was compared.", "properties": {"density": {"bar": "met", "least_change_taken_as_resolved": "12%"}, "Young's modulus": {"bar": "missed, with an error in a change of 21% (23% among films), against a bar of 11% and 64% for predicting no change", "least_change_taken_as_resolved": "26%"}, "refractive index": {"bar": "missed, with an error in a change of 4.1% among films, against a bar of 3.5% and 19% for predicting no change", "least_change_taken_as_resolved": "7%"}, "dielectric constant κ": {"bar": "missed, with an error in a change of 37% (45% among films), against a bar of 15% and 90% for predicting no change", "least_change_taken_as_resolved": "57%"}, "Tauc gap": {"bar": "missed, with an error in a change of 23%, against a bar of 9% and 39% for predicting no change", "least_change_taken_as_resolved": "26%"}, "mean bond length": {"bar": "missed, with an error in a change of 2.7% among films, against a bar of 2% and 22% for predicting no change", "least_change_taken_as_resolved": "4%"}, "mean coordination number": {"bar": "missed, with an error in a change of 13% (15% among films), against a bar of 10% and 69% for predicting no change", "least_change_taken_as_resolved": "17%"}}}, "atoms_in_the_cell": {"Al": 9, "Hf": 20, "N": 18, "O": 46, "Sc": 5, "Si": 6}, "density_g_per_cm3": 6.884, "youngs_modulus_gpa": 136.423, "mean_coordination": 5.4, "mean_bond_length_angstrom": 2.037, "formation_energy_ev_per_atom": -2.911, "bulk_modulus_gpa": 122.45, "shear_modulus_gpa": 51.899, "failures": [], "structure_from_the_learned_potential": {"cubic_cell_side_angstrom": 10.804, "positions_angstrom": {"Al": [[8.16, 2.103, 9.358], [2.777, 10.539, 3.686], [9.784, 6.145, 2.363], [9.407, 4.943, 9.825], [0.296, 4.286, 7.39], [3.458, 7.632, 7.919], [8.42, 9.933, 5.995], [9.305, 7.064, 8.403], [6.149, 4.114, 9.723]], "Hf": [[2.097, 6.467, 1.373], [3.478, 0.181, 6.864], [0.084, 0.323, 1.046], [6.096, 9.094, 7.565], [6.776, 4.086, 1.967], [3.185, 7.885, 5.087], [5.01, 7.392, 2.478], [1.823, 4.892, 4.316], [4.248, 1.7, 9.618], [0.771, 0.984, 8.803], [4.012, 2.36, 4.732], [8.452, 1.228, 2.85], [7.965, 7.501, 4.346], [6.083, 10.284, 4.209], [0.563, 9.102, 6.477], [6.131, 1.516, 7.197], [3.688, 3.647, 1.8], [9.576, 1.72, 6.037], [3.505, 4.281, 7.627], [5.442, 4.998, 4.863]], "N": [[2.237, 3.083, 3.237], [3.867, 2.149, 7.445], [6.89, 8.922, 5.589], [10.616, 3.794, 10.508], [10.517, 2.254, 2.026], [5.135, 2.535, 0.886], [1.648, 10.511, 7.551], [10.63, 8.262, 8.38], [0.526, 10.055, 10.183], [5.235, 0.75, 5.53], [2.059, 2.035, 10.059], [8.161, 0.601, 4.835], [5.191, 3.579, 3.369], [4.954, 10.793, 8.413], [1.696, 4.472, 8.551], [9.352, 10.457, 1.994], [3.5, 4.31, 5.394], [6.629, 0.383, 2.289]], "O": [[0.068, 1.846, 4.546], [6.621, 5.848, 3.049], [7.867, 9.181, 10.334], [1.97, 7.633, 6.703], [2.587, 8.315, 9.332], [1.78, 9.332, 4.714], [4.492, 0.098, 0.395], [4.065, 6.152, 7.244], [8.057, 3.469, 3.598], [4.174, 8.888, 6.695], [7.462, 5.582, 5.49], [6.377, 5.153, 0.332], [8.936, 7.658, 2.451], [7.788, 7.895, 8.062], [9.411, 5.799, 4.07], [2.411, 6.73, 3.642], [9.006, 4.832, 1.476], [4.416, 3.855, 9.414], [7.509, 10.568, 7.619], [8.097, 3.839, 9.518], [4.904, 6.9, 4.548], [0.718, 4.895, 5.834], [9.19, 3.771, 5.873], [6.337, 2.209, 9.294], [3.356, 8.101, 1.34], [5.876, 8.0, 0.727], [4.091, 0.934, 2.909], [2.301, 4.566, 0.451], [0.048, 2.48, 7.522], [9.689, 5.318, 8.015], [1.463, 0.459, 2.617], [4.014, 5.633, 1.91], [0.836, 7.361, 0.106], [9.501, 1.02, 9.73], [6.52, 5.419, 8.526], [2.647, 0.912, 5.03], [8.195, 2.591, 1.035], [8.848, 6.555, 10.065], [0.63, 5.597, 2.425], [8.114, 2.241, 7.529], [9.892, 10.653, 6.914], [6.041, 3.519, 6.333], [5.108, 7.924, 8.976], [4.161, 9.268, 3.723], [6.673, 8.524, 3.101], [9.498, 8.531, 5.425]], "Sc": [[7.671, 4.361, 7.336], [6.808, 7.0, 9.91], [7.815, 9.18, 1.478], [4.296, 8.984, 10.541], [9.083, 9.851, 9.03]], "Si": [[9.704, 3.369, 1.076], [1.493, 3.704, 10.064], [0.946, 1.986, 3.195], [0.948, 8.479, 9.692], [8.561, 4.578, 4.656], [5.164, 0.982, 1.634]]}}, "structure_relaxed_by_dft": {"cubic_cell_side_angstrom": 10.781, "positions_angstrom": {"Al": [[8.141, 2.116, 9.388], [2.77, 10.521, 3.691], [9.766, 6.136, 2.345], [9.386, 4.949, 9.825], [0.293, 4.277, 7.369], [3.436, 7.614, 7.903], [8.396, 9.894, 5.991], [9.278, 7.043, 8.366], [6.123, 4.103, 9.71]], "Hf": [[2.096, 6.467, 1.396], [3.457, 0.176, 6.847], [0.091, 0.314, 1.04], [6.085, 9.053, 7.541], [6.764, 4.073, 1.952], [3.191, 7.864, 5.089], [5.007, 7.376, 2.454], [1.821, 4.88, 4.291], [4.254, 1.686, 9.611], [0.784, 1.007, 8.798], [4.04, 2.35, 4.698], [8.459, 1.227, 2.862], [7.918, 7.468, 4.316], [6.071, 10.27, 4.193], [0.547, 9.071, 6.452], [6.139, 1.489, 7.189], [3.667, 3.628, 1.742], [9.556, 1.703, 6.043], [3.516, 4.271, 7.61], [5.428, 4.992, 4.845]], "N": [[2.235, 3.085, 3.2], [3.872, 2.13, 7.47], [6.869, 8.893, 5.565], [10.599, 3.789, 10.49], [10.477, 2.235, 2.041], [5.158, 2.532, 0.873], [1.625, 10.499, 7.541], [10.605, 8.237, 8.364], [0.496, 10.037, 10.135], [5.222, 0.735, 5.528], [2.073, 2.044, 10.104], [8.143, 0.6, 4.838], [5.183, 3.582, 3.334], [4.948, 10.745, 8.429], [1.701, 4.457, 8.525], [9.343, 10.423, 1.998], [3.496, 4.295, 5.372], [6.64, 0.386, 2.28]], "O": [[0.072, 1.854, 4.55], [6.624, 5.85, 3.044], [7.823, 9.194, 10.271], [1.958, 7.614, 6.699], [2.574, 8.293, 9.315], [1.78, 9.33, 4.73], [4.487, 0.1, 0.402], [4.047, 6.156, 7.177], [8.05, 3.459, 3.577], [4.146, 8.882, 6.699], [7.452, 5.562, 5.483], [6.346, 5.162, 0.328], [8.912, 7.644, 2.437], [7.759, 7.845, 8.018], [9.391, 5.79, 4.049], [2.382, 6.742, 3.632], [8.977, 4.822, 1.459], [4.391, 3.862, 9.412], [7.487, 10.536, 7.594], [8.069, 3.855, 9.511], [4.903, 6.9, 4.521], [0.704, 4.863, 5.801], [9.16, 3.743, 5.869], [6.322, 2.218, 9.273], [3.365, 8.095, 1.328], [5.878, 7.98, 0.708], [4.097, 0.942, 2.903], [2.299, 4.599, 0.434], [0.046, 2.481, 7.522], [9.668, 5.297, 8.0], [1.462, 0.452, 2.617], [3.987, 5.618, 1.94], [0.821, 7.356, 0.133], [9.494, 1.039, 9.739], [6.47, 5.392, 8.488], [2.639, 0.936, 5.019], [8.173, 2.575, 1.013], [8.822, 6.56, 10.037], [0.624, 5.56, 2.417], [8.107, 2.233, 7.542], [9.864, 10.618, 6.918], [6.024, 3.491, 6.302], [5.083, 7.88, 8.948], [4.142, 9.258, 3.73], [6.649, 8.519, 3.081], [9.476, 8.499, 5.426]], "Sc": [[7.653, 4.333, 7.331], [6.781, 6.968, 9.874], [7.794, 9.159, 1.448], [4.302, 8.974, 10.498], [9.101, 9.847, 9.017]], "Si": [[9.691, 3.356, 1.079], [1.494, 3.706, 10.045], [0.952, 1.98, 3.197], [0.937, 8.451, 9.676], [8.554, 4.565, 4.647], [5.182, 0.987, 1.625]]}}, "run_times": ["melt and quench on the learned potential PET-MAD-S 1.6 (with VASP's single points, to correct its pressure), 6 runs (99 to 104 atoms): 7,263 to 8,139 s each on 4 vCPUs (AMD EPYC).", "r²SCAN+rVV10 relaxation in VASP, 6 runs (99 to 104 atoms): 390 to 2,271 s each on 16 vCPUs (AMD EPYC, Intel Xeon).", "r²SCAN response to a field in VASP, 4 runs (99 to 101 atoms): 1,252 to 2,472 s each on 16 vCPUs (AMD EPYC, Intel Xeon).", "r²SCAN+rVV10 force constants in VASP, 4 runs (99 to 101 atoms): 479 to 1,151 s each on 16 vCPUs (AMD EPYC).", "r²SCAN+rVV10 elastic constants in VASP, 6 runs (99 to 104 atoms): 941 to 1,396 s each on 16 vCPUs (AMD EPYC, Intel Xeon).", "HSE06 levels in VASP, 4 runs (99 to 101 atoms): 167 to 349 s each on 16 vCPUs (AMD EPYC).", "r²SCAN optical spectrum in VASP, 4 runs (99 to 101 atoms): 553 to 925 s each on 16 vCPUs (AMD EPYC, Intel Xeon)."]}